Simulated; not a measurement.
{"material": "amorphous SiO₂/largely crystalline HfO₂ with an oxide layer of 50% Be and 50% Nb, at 10.9×10¹⁴ cations/cm²", "family": "thinner and thicker dipole layers between amorphous silica and largely crystalline hafnia", "design": {"dopant": "Nb", "codopant": "Be", "share": 50, "cations": 12}, "added_cations_1e14_per_cm2": {"Be": 5.44, "Nb": 5.44}, "method": "Learned potentials made this structure. NEP89 quenched the two films, and PET-MAD relaxed them, and then, with every mass set to 25 u, melted the middle of the stack at 5000 K, held it at 3200 K for 4.5 ps, cooled it to 1400 K in 9 ps and then to 100 K, and relaxed it. r²SCAN at 500 eV (PAW, Γ point, dipole correction) then relaxed it for up to 12 steps, towards 0.12 eV/Å. Atoms tagged 0 stayed where the potentials put them, and those tagged 2 moved as one body. The undoped stacks' and crystalline oxides' values were calculated beforehand in the DFT code, with the same PAW files. A threshold shift is the vacuum step of a blank, which is the same stack with a layer of HfO₂, less this stack's. The blank's layer has as many cations as this one. What HSE06 adds to the blank is taken from a blank with eight. No cell was tested for whether bonds still join the silica to the hafnia.", "check_against_measurements": "At this dose the method failed its check. With La, Al and Y, mean shifts from the blank were 0.37 V off, where predicting no shift gives 0.29, though the three came out in the measured order. From the stack with no layer, which wasn't the check's zero, they were 0.20 V off. The measured values were interpolated or scaled from other doses, and the other elements and quantities are unchecked at this one. No measured shift was compared for Be. No measured shift was compared for Nb.", "limits": "There is no silicon channel, gate metal or fixed charge, and the layer was put at the interface by hand. The potentials have no explicit long-range electrostatics. PET-MAD's energies favour large dipoles more than r²SCAN's do, so it probably exaggerates differences between layers. The slab's free faces can set its gap. The melt's height is fixed by an assumed volume for each oxide, which the added thickness mostly repeats.", "note": "This is one small glass. Its step scatters from glass to glass by 0.6 to 1.2 V, depending on the layer, so only the mean of many is a prediction. A state's shares are as the DFT code divides it among the atoms, and another division would give other shares.", "zero_of_the_shifts": "The blank only adds HfO₂ to HfO₂, which should shift nothing, yet its vacuum step lies 0.41 ± 0.05 V from that of the stack with no layer, for an unknown cause. So the zero of these shifts is unsure by about that much, and those from the blank were mostly more negative than the measured ones. This layer's mean shift is negative from the blank and positive from the stack with no layer, so the calculation doesn't show which way it moves a threshold.", "threshold_shift_of_all_cells_V": {"mean": -0.128, "standard_error": 0.07, "cells": 126, "mean_from_the_stack_with_no_layer": 0.292}, "r2SCAN": {"vacuum_step_hafnia_less_silica_eV": -0.751, "slab_gap_eV": 2.679, "highest_filled_state_shares": {"Si": 0.0, "O": 0.95, "Hf": 0.05, "Nb": 0.0, "Be": 0.0}, "lowest_empty_state_shares": {"Si": 0.01, "O": 0.29, "Hf": 0.04, "Nb": 0.65, "Be": 0.01}, "threshold_shift_V": -0.563, "largest_force_left_eV_per_angstrom": 0.106, "dopants": {"Be": {"effective_coordination_number": 3.17, "oxygen_bond_angstrom": 1.568, "share_of_its_oxygens_on_Si": 0.38, "share_of_its_oxygens_on_Hf": 0.31}, "Nb": {"effective_coordination_number": 4.73, "oxygen_bond_angstrom": 1.924, "share_of_its_oxygens_on_Si": 0.15, "share_of_its_oxygens_on_Hf": 0.58}}, "Si_O_Si_bridges": 44, "oxygens_on_one_Si": 9, "O_O_bonds": 0}, "structure_from_the_learned_potentials": {"cell_angstrom": [10.5, 10.5, 30.0], "elements": "Si Si Si Si O Si O O O O O O O O Si O Si O O O O Si Si O Si O Si Si O Si O Si O O Si O O Si Si O Si O O O Si O Si O O O O O O O O Si O O O Si O O O O O O Si O O O Si O O O O Hf Hf Hf O O Hf O Hf O Hf O O Hf O O Hf Hf O O Hf Hf O O Hf Hf O O O O Hf O O Hf O Hf O O Hf O O O O O O O Hf O O O O Hf Hf O O O O O Hf Hf O O O O O O O O Hf Hf O Nb O O Be Nb O Nb O O O O Nb O O Nb Be O O O O O Be O O Be Be O O Nb O O Be", "tags": "101101010100101010011001100100000010100100011100110111110010110101011110122222222111122111122121111111221112212121212212111211212211122212122222111111111111111111111111111111111", "positions_angstrom": [[6.228, 0.994, 13.392], [0.029, 0.477, 6.393], [4.3, 1.179, 11.163], [1.434, 1.11, 10.072], [0.359, 4.674, 5.754], [9.505, 2.632, 11.154], [9.82, 3.483, 7.776], [9.142, 1.203, 11.86], [0.684, 6.24, 7.964], [7.091, 10.4, 12.479], [0.181, 1.954, 5.742], [3.672, 9.9, 8.046], [10.183, 7.502, 10.204], [10.15, 7.222, 5.765], [4.404, 3.889, 9.692], [7.643, 7.976, 5.843], [10.316, 6.117, 9.337], [6.54, 6.491, 7.641], [8.519, 3.264, 5.473], [4.939, 10.482, 10.255], [1.108, 8.43, 12.255], [5.299, 6.483, 8.653], [2.772, 0.63, 7.444], [4.075, 6.97, 12.474], [8.425, 10.28, 11.566], [7.267, 3.893, 7.696], [9.726, 9.904, 8.914], [1.801, 4.896, 11.153], [4.418, 3.445, 8.145], [9.18, 8.419, 6.27], [9.658, 9.838, 5.594], [4.358, 3.107, 6.574], [4.987, 6.878, 5.562], [2.139, 1.494, 8.672], [1.717, 4.231, 14.244], [1.559, 10.446, 6.602], [3.152, 9.043, 13.056], [0.732, 6.16, 6.334], [6.57, 6.749, 6.053], [5.254, 8.006, 9.239], [3.713, 6.039, 6.225], [9.44, 8.628, 7.889], [3.912, 6.239, 7.829], [4.859, 2.603, 10.587], [4.228, 9.246, 9.463], [2.06, 6.458, 11.278], [8.556, 4.02, 8.65], [9.779, 0.637, 7.838], [4.755, 1.034, 12.713], [6.379, 5.849, 18.579], [2.232, 6.563, 5.832], [0.482, 2.317, 10.57], [5.329, 5.26, 9.751], [9.124, 8.973, 12.241], [8.481, 3.098, 9.983], [10.157, 7.765, 11.822], [7.074, 5.351, 5.403], [8.817, 5.601, 8.974], [9.309, 3.648, 12.413], [9.993, 3.36, 6.165], [0.404, 4.924, 10.294], [2.668, 0.99, 11.129], [3.708, 4.437, 5.877], [0.564, 10.216, 9.843], [3.584, 1.677, 6.486], [1.676, 4.17, 12.61], [7.146, 3.866, 6.071], [2.918, 4.196, 10.235], [3.064, 8.644, 10.412], [8.458, 10.033, 9.954], [2.77, 7.839, 11.804], [5.812, 2.971, 5.841], [9.554, 0.575, 19.064], [0.73, 6.702, 24.545], [7.734, 6.702, 24.537], [4.233, 0.083, 23.067], [5.982, 2.748, 24.168], [7.733, 0.085, 23.069], [5.982, 4.218, 22.775], [9.485, 6.746, 22.582], [9.482, 2.747, 24.174], [3.233, 4.625, 14.729], [5.073, 0.032, 16.755], [7.738, 5.478, 20.852], [9.561, 10.038, 17.378], [5.984, 6.746, 22.582], [9.483, 4.218, 22.783], [5.933, 9.573, 20.413], [8.695, 2.87, 19.921], [4.173, 0.028, 20.899], [7.524, 1.386, 19.058], [7.733, 5.333, 23.064], [7.729, 3.895, 24.595], [7.49, 0.262, 20.867], [0.733, 5.335, 23.07], [7.664, 9.102, 14.948], [4.254, 5.489, 20.997], [6.094, 8.411, 13.807], [2.709, 6.773, 20.508], [2.107, 2.211, 17.105], [5.362, 6.324, 15.108], [1.971, 1.354, 18.897], [2.479, 1.498, 22.585], [2.482, 9.471, 22.784], [7.694, 4.411, 18.846], [0.654, 6.259, 20.806], [1.427, 2.747, 14.93], [0.731, 0.085, 23.07], [5.984, 1.495, 22.584], [10.282, 1.766, 20.533], [2.479, 6.749, 22.586], [7.678, 9.347, 16.856], [4.233, 5.334, 23.066], [1.101, 6.681, 17.313], [4.234, 6.7, 24.54], [7.948, 7.114, 15.466], [9.482, 9.47, 22.778], [4.233, 3.893, 24.593], [9.067, 2.521, 14.821], [5.983, 9.467, 22.778], [5.914, 6.449, 20.402], [3.569, 9.692, 18.015], [0.907, 9.098, 17.132], [0.732, 1.452, 24.545], [2.454, 5.333, 19.216], [9.201, 7.031, 20.383], [2.482, 2.747, 24.17], [1.006, 0.401, 13.458], [7.731, 9.144, 24.595], [0.729, 9.145, 24.596], [3.831, 1.413, 16.448], [9.39, 10.143, 15.052], [2.523, 10.223, 19.817], [2.481, 7.997, 24.171], [4.233, 9.142, 24.594], [0.733, 3.895, 24.598], [0.606, 3.54, 17.713], [7.733, 1.452, 24.544], [5.996, 0.016, 18.627], [4.232, 1.451, 24.539], [2.483, 4.22, 22.781], [9.482, 1.498, 22.588], [5.983, 7.996, 24.168], [9.482, 7.996, 24.168], [8.203, 4.263, 16.764], [7.193, 5.438, 15.52], [9.695, 8.294, 18.869], [9.473, 5.574, 18.97], [8.478, 2.725, 16.304], [0.009, 1.245, 14.733], [7.933, 4.801, 13.958], [4.447, 7.766, 14.126], [0.782, 3.461, 20.508], [3.236, 3.851, 17.341], [4.216, 8.981, 15.775], [5.75, 4.218, 16.235], [2.751, 8.151, 17.062], [6.398, 2.944, 18.794], [9.692, 6.467, 12.592], [0.74, 4.715, 19.11], [9.164, 5.136, 12.936], [1.957, 8.238, 19.262], [0.488, 0.986, 16.512], [4.543, 7.969, 20.281], [0.853, 0.06, 20.972], [2.491, 7.29, 15.298], [8.187, 3.16, 13.603], [8.229, 1.48, 17.139], [6.253, 0.286, 14.917], [1.742, 9.655, 13.041], [1.218, 6.39, 15.776], [6.898, 2.415, 13.374], [0.692, 5.295, 14.865], [4.128, 5.074, 16.351], [7.301, 8.028, 20.428], [3.891, 6.701, 17.476], [0.555, 7.919, 18.205]]}, "structure_after_r2SCAN": {"cell_angstrom": [10.5, 10.5, 30.0], "elements": "Si Si Si Si O Si O O O O O O O O Si O Si O O O O Si Si O Si O Si Si O Si O Si O O Si O O Si Si O Si O O O Si O Si O O O O O O O O Si O O O Si O O O O O O Si O O O Si O O O O Hf Hf Hf O O Hf O Hf O Hf O O Hf O O Hf Hf O O Hf Hf O O Hf Hf O O O O Hf O O Hf O Hf O O Hf O O O O O O O Hf O O O O Hf Hf O O O O O Hf Hf O O O O O O O O Hf Hf O Nb O O Be Nb O Nb O O O O Nb O O Nb Be O O O O O Be O O Be Be O O Nb O O Be", "tags": "101101010100101010011001100100000010100100011100110111110010110101011110122222222111122111122121111111221112212121212212111211212211122212122222111111111111111111111111111111111", "positions_angstrom": [[6.28, 1.076, 13.288], [0.029, 0.477, 6.393], [4.301, 1.193, 11.141], [1.437, 1.11, 10.065], [0.359, 4.674, 5.754], [9.537, 2.65, 11.109], [9.82, 3.483, 7.776], [9.218, 1.215, 11.826], [0.684, 6.24, 7.964], [7.097, 10.483, 12.348], [0.181, 1.954, 5.742], [3.672, 9.9, 8.046], [10.19, 7.537, 10.179], [10.15, 7.222, 5.765], [4.415, 3.909, 9.676], [7.643, 7.976, 5.843], [10.31, 6.139, 9.328], [6.54, 6.491, 7.641], [8.519, 3.264, 5.473], [4.941, 10.487, 10.247], [1.134, 8.493, 12.214], [5.299, 6.483, 8.653], [2.772, 0.63, 7.444], [4.162, 7.029, 12.354], [8.457, 10.318, 11.519], [7.267, 3.893, 7.696], [9.726, 9.904, 8.914], [1.825, 4.93, 11.103], [4.418, 3.445, 8.145], [9.18, 8.419, 6.27], [9.658, 9.838, 5.594], [4.358, 3.107, 6.574], [4.987, 6.878, 5.562], [2.139, 1.494, 8.672], [1.854, 4.283, 14.139], [1.559, 10.446, 6.602], [3.207, 9.077, 12.978], [0.732, 6.16, 6.334], [6.57, 6.749, 6.053], [5.263, 8.01, 9.232], [3.713, 6.039, 6.225], [9.44, 8.628, 7.889], [3.912, 6.239, 7.829], [4.84, 2.623, 10.574], [4.238, 9.251, 9.448], [2.062, 6.482, 11.318], [8.556, 4.02, 8.65], [9.779, 0.637, 7.838], [4.776, 1.087, 12.684], [6.558, 5.972, 18.264], [2.232, 6.563, 5.832], [0.509, 2.348, 10.516], [5.36, 5.261, 9.745], [9.133, 9.01, 12.223], [8.473, 3.078, 9.963], [10.193, 7.811, 11.798], [7.074, 5.351, 5.403], [8.817, 5.601, 8.974], [9.372, 3.704, 12.326], [9.993, 3.36, 6.165], [0.415, 4.96, 10.278], [2.674, 0.981, 11.113], [3.708, 4.437, 5.877], [0.557, 10.225, 9.847], [3.584, 1.677, 6.486], [1.753, 4.144, 12.52], [7.146, 3.866, 6.071], [2.923, 4.266, 10.148], [3.043, 8.65, 10.348], [8.45, 10.048, 9.921], [2.802, 7.871, 11.765], [5.812, 2.971, 5.841], [9.714, 0.682, 18.814], [0.894, 6.877, 24.266], [7.897, 6.876, 24.259], [4.397, 0.258, 22.788], [6.146, 2.922, 23.889], [7.896, 0.26, 22.79], [6.146, 4.393, 22.496], [9.649, 6.921, 22.303], [9.646, 2.922, 23.896], [3.375, 4.693, 14.588], [5.196, 0.158, 16.563], [7.871, 5.622, 20.586], [9.703, 10.083, 17.178], [6.148, 6.92, 22.303], [9.647, 4.393, 22.505], [6.094, 9.713, 20.189], [8.874, 2.973, 19.672], [4.334, 0.183, 20.635], [7.676, 1.508, 18.833], [7.897, 5.508, 22.786], [7.892, 4.07, 24.316], [7.651, 0.394, 20.612], [0.897, 5.51, 22.792], [7.807, 9.168, 14.756], [4.445, 5.655, 20.723], [6.215, 8.466, 13.624], [2.883, 6.91, 20.236], [2.246, 2.311, 16.911], [5.511, 6.458, 15.048], [2.033, 1.499, 18.732], [2.643, 1.673, 22.306], [2.645, 9.646, 22.505], [7.852, 4.513, 18.678], [0.82, 6.468, 20.493], [1.574, 2.803, 14.818], [0.894, 0.26, 22.792], [6.148, 1.67, 22.306], [10.518, 1.919, 20.21], [2.643, 6.924, 22.308], [7.822, 9.401, 16.66], [4.396, 5.508, 22.787], [1.193, 6.661, 17.203], [4.398, 6.875, 24.262], [8.102, 7.196, 15.262], [9.646, 9.644, 22.5], [4.397, 4.067, 24.314], [9.192, 2.605, 14.665], [6.147, 9.642, 22.499], [6.07, 6.611, 20.088], [3.669, 9.874, 17.786], [1.042, 9.078, 16.805], [0.896, 1.627, 24.267], [2.64, 5.419, 19.028], [9.357, 7.175, 20.129], [2.646, 2.922, 23.892], [1.133, 0.504, 13.308], [7.895, 9.318, 24.316], [0.893, 9.32, 24.317], [3.972, 1.543, 16.222], [9.524, 10.221, 14.868], [2.674, 10.359, 19.609], [2.645, 8.172, 23.893], [4.397, 9.317, 24.316], [0.897, 4.07, 24.319], [0.755, 3.666, 17.434], [7.897, 1.627, 24.265], [6.136, 0.145, 18.402], [4.396, 1.625, 24.261], [2.646, 4.394, 22.503], [9.646, 1.673, 22.309], [6.147, 8.17, 23.889], [9.645, 8.171, 23.889], [8.371, 4.327, 16.61], [7.331, 5.534, 15.448], [9.862, 8.428, 18.607], [9.596, 5.722, 18.727], [8.632, 2.814, 16.139], [0.13, 1.32, 14.587], [7.993, 4.854, 13.868], [4.587, 7.823, 13.996], [0.889, 3.689, 20.208], [3.408, 3.933, 17.204], [4.333, 9.076, 15.597], [5.875, 4.283, 16.039], [2.911, 8.265, 16.89], [6.54, 3.067, 18.62], [9.752, 6.514, 12.571], [0.9, 4.918, 18.774], [9.225, 5.176, 12.872], [2.106, 8.376, 18.98], [0.647, 1.026, 16.346], [4.695, 8.129, 19.978], [1.003, 0.173, 20.717], [2.642, 7.293, 15.18], [8.245, 3.232, 13.51], [8.347, 1.554, 16.916], [6.37, 0.349, 14.779], [1.815, 9.721, 12.946], [1.354, 6.434, 15.656], [6.96, 2.49, 13.247], [0.828, 5.352, 14.742], [4.268, 5.169, 16.213], [7.461, 8.171, 20.147], [4.025, 6.818, 17.358], [0.704, 7.985, 17.961]]}, "run_times": ["melt and quench of 2 cells with the learned potential PET-MAD, 64 runs (177 atoms): 2,100 to 5,420 s each on 4 vCPUs (AMD EPYC, Intel Xeon).", "r²SCAN relaxation, 127 runs (177 atoms): 115 to 738 s each on 16 vCPUs (AMD EPYC, Intel Xeon).", "HSE06 single point, 4 runs (177 atoms): 435 to 541 s each on 16 vCPUs (AMD EPYC)."]}